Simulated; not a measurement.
{"formula": "TlDySe2", "space_group": "R-3m", "property": "point defect", "of": {"defect": "Tl vacancy"}, "method": {"name": "r²SCAN+rVV10 supercell at one k-point, searched from several starting structures in PBEsol, corrected for its size, and set against HSE06's band edges", "program": "VASP 6.6.1, with our DFT code for the band edges and the permittivity, and pydefect 0.10.1 for the correction"}, "notes": ["Charges from +1 to −1 were calculated, in a supercell of 48 atoms whose images lie 11.5 Å apart. There, at one mean-value k-point, away from Γ, VASP relaxed eight defect structures with PBEsol, and then, with r²SCAN+rVV10, the best at each charge that the defect held. A relaxation stops, often at its first step in the second functional, once it is predicted to gain under 4 meV more in the first or 8 meV in the second, and that gain is counted. One that runs out of steps may have up to 50 meV left. The size correction (after Kumagai and Oba) uses a static permittivity of 19 to 25 by axis.", "The remaining notes are on the crystal's structure and ground state.", "Dy is calculated as trivalent, with its 4f electrons held in the core, so their moment and levels are left out. Its PAW file is pslibrary's, regenerated with an added f projector that was set by agreement with VASP.", "The gap in r²SCAN+rVV10 is typically 20 to 30% too narrow, by our tests.", "The ground state's values with spin–orbit coupling are our DFT code's without it, plus the changes that VASP finds in r²SCAN, since our DFT code can't add it with our PAW files that hold 4f electrons in the core."], "caution": "Some of these results are doubtful; see the notes after them.", "structure": {"cell": {"a": 4.127, "c": 23.085}, "sites": [["Tl", "3a", 0, 0, 0], ["Dy", "3b", 0, 0, 0.5], ["Se", "6c", 0, 0, 0.2353]], "relaxed_in": "r²SCAN+rVV10", "starting_structure": "a calculated one from the Materials Project"}, "values": {"host_band_gap_eV": 1.7, "stable_charges": [0, -1], "transition_levels": [{"charges": "0/-1", "above_valence_band_eV": 0.01, "below_conduction_band_eV": 1.69, "kind": "shallow acceptor"}], "formation_energy_with_fermi_level_at_valence_band_top_eV": {"0": 0.22, "-1": 0.23}, "formation_energy_with_fermi_level_in_mid_gap_eV": -0.62, "growth_for_these_energies": {"favours_the_defect": "most", "chemical_potentials_from_elements_at_0_K_eV": {"Tl": -0.83}, "in_equilibrium_with": ["elemental Se", "solid Dy₈Se₁₅ (structure by analogy)"]}, "opposite_growth": {"chemical_potentials_from_elements_at_0_K_eV": {"Tl": 0.0}, "in_equilibrium_with": ["elemental Tl"], "adds_to_formation_energy_eV": 0.83}}, "ground_state": {"method": "r²SCAN+rVV10", "program": "our DFT code", "energy_above_hull_meV_per_atom": 0, "magnetic_order_without_4f_moments": "none"}, "notes_on_the_results": {"notes": ["Aligned by the mean electrostatic potential, HSE06's valence-band top lies 0.10 eV below r²SCAN+rVV10's, and its conduction-band bottom 0.16 eV above r²SCAN+rVV10's, whose gap is 1.44 eV with the supercell's settings. These values leave out spin–orbit coupling, which narrows the ground state's gap by 0.09 eV. The 4f electrons of Dy are held in the core, so any band edge, level or trapping that they would bring is left out. Unless it is said below, a deep level stays put while those edges move, so its depth changes by that edge's shift.", "The level (0/−1) is shallow: no deeper state of its hole was found by a search that began in PBEsol, and a hydrogen-like model with a calculated band mass of 0.27 free-electron masses binds it by under 0.01 eV.", "At a charge of −1, its 6 nearest Se (at first 3.29 Å away) move about 0.05 Å outwards.", "With the Fermi level at the valence-band top, the formation energy is 2.69 eV at a charge of +1. By these runs that charge is never stable, and in a larger cell the defect may not keep it.", "With the Fermi level less than 1.47 eV below the conduction-band bottom its energy is below zero, so it would form until it had pushed the Fermi level back."], "on_the_method": {"known_error": "This sort of defect wasn't checked systematically, but donors' levels deeper than 0.1 eV were 0.4 eV from measured ones on average, and anion vacancies' 0.6 eV; formation energies were 0.5 eV off for Schottky and Frenkel pairs, nearly all in halides, and a like calculation of neutral oxygen vacancies was 0.8 eV off."}}, "run_times": {"this_property": ["Our DFT code, r²SCAN single point, 2 runs (4 atoms): 5 s (100 k-points) and 6 s (392 k-points) on 4 vCPUs (AMD EPYC).", "Our DFT code, r²SCAN single point with band energies, 4 runs (4 atoms): from 5 s (100 k-points, bands at 26 k-points) to 7 s (196 k-points, bands at 4 k-points) on 4 vCPUs, summing to 23 s.", "Our DFT code, HSE06 single point with band energies (4 atoms, 196 k-points, bands at 3 k-points): 51 s on 16 vCPUs (Intel Xeon).", "Our DFT code, r²SCAN DFPT Γ-point phonons, permittivity and Born charges with their ground state (4 atoms, 196 k-points, 256-point k-mesh for the field's response in a reduced basis, 2,376-point k-mesh for the sum of the electric susceptibility): 2.6 min on 16 vCPUs (Intel Xeon).", "pydefect, finite-size charge corrections, 8 runs: 2 to 3 s each on 4 vCPUs, summing to 19 s.", "Its runs, timed or not, include those on the perfect crystal, and any on an element, but not those behind its hull of competing phases."]}}